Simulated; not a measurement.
{"formula": "TbCo2B2", "space_group": "I4/mmm", "property": "phonon spectrum", "method": {"name": "harmonic phonons by finite displacements in r²SCAN", "program": "Our DFT code for the forces and phonopy 4.13 for the interpolation, with our own scripts for the force constants and sums", "known_error": "In our tests on crystals that r²SCAN makes metals without moments, the entropy at 298 K was typically 2% from the measured one and at worst 13% too low (13 crystals), the highest optical frequency at Γ, without any longitudinal shift, typically 4% and at worst 14% (14), and the zone's boundary wasn't tested."}, "notes": ["The force constants are from frozen waves at 13 distinct wavevectors, on a superlattice that is at least 14 Å across.", "The electrons are smeared by 0.15 eV, which weakens any anomaly that comes from the Fermi surface.", "The sums over the modes are given whether or not the crystal survives to each temperature, and leave out anharmonicity, thermal expansion and the electrons' part.", "The sums also lack the part of the 4f electrons that are held in the core.", "The k-points can move a metal's low modes far: in our tests a denser mesh raised one by half in one metal, and made a large imaginary one real in another.", "An instability that the Fermi surface causes between the calculated wavevectors could be missed, as could a weak one to a uniform strain.", "The Debye temperature is that of a Debye spectrum with the same mean frequency, and can lie far from the usual one, which rests on the sound waves.", "The dispersion's lines are in the reciprocal axes of the conventional cell, and run from Γ up to the wave that doubles the primitive cell. A point with * is interpolated, which is least sure for the lowest branches, and can make a real mode imaginary.", "Wavevectors q are in the reciprocal axes of the conventional cell.", "Our tests of these vibrations against measurement had no crystal with a partly filled 4f shell in the core.", "The remaining notes are on the crystal's structure and ground state.", "Tb is calculated as trivalent, with its 4f electrons held in the core, so their moment and levels are left out. Its PAW file is pslibrary's, regenerated with an added f projector that was set by agreement with VASP."], "caution": "The crystal's structure or ground state is in some doubt; see the notes after the results.", "structure": {"cell": {"a": 3.534, "c": 9.434}, "sites": [["Tb", "2a", 0, 0, 0], ["Co", "4d", 0, 0.5, 0.25], ["B", "4e", 0, 0, 0.3445]], "relaxed_in": "r²SCAN", "starting_structure": "a calculated one from the Materials Project"}, "values": {"has_imaginary_modes": false, "highest_frequency_cm-1": 640, "optical_frequencies_at_gamma_cm-1": [136, 136, 178, 246, 341, 341, 503, 528, 569, 569, 608, 608], "frequencies_at_zone_boundary_cm-1": {"q = (1/2, 0, 1/2)": [88, 115, 125, 187, 192, 250, 258, 306, 307, 442, 494, 588, 592, 609, 616], "q = (0, 0, 1)": [91, 91, 117, 117, 133, 153, 249, 338, 338, 478, 524, 588, 588, 592, 592], "q = (1/2, 1/2, 0)": [109, 132, 134, 225, 229, 248, 252, 270, 289, 471, 504, 579, 592, 638, 639]}, "dispersion_cm-1": {"(ζ, 0, 0)": {"ζ = 0": [0, 0, 0, 136, 136, 178, 246, 341, 341, 503, 528, 569, 569, 608, 608], "ζ = 1/4*": [75, 76, 108, 173, 174, 194, 245, 316, 340, 450, 517, 577, 596, 602, 612], "ζ = 1/2": [89, 116, 122, 176, 201, 253, 256, 306, 308, 447, 495, 588, 592, 609, 617], "ζ = 3/4*": [90, 95, 121, 154, 174, 208, 244, 312, 339, 465, 487, 587, 593, 601, 614], "ζ = 1": [91, 91, 117, 117, 133, 153, 249, 338, 338, 478, 524, 588, 588, 592, 592]}, "(ζ, ζ, 0)": {"ζ = 0": [0, 0, 0, 136, 136, 178, 246, 341, 341, 503, 528, 569, 569, 608, 608], "ζ = 1/8*": [55, 63, 85, 145, 173, 177, 243, 335, 337, 469, 521, 569, 591, 607, 609], "ζ = 1/4": [99, 106, 112, 173, 173, 239, 239, 314, 326, 443, 508, 570, 603, 616, 616], "ζ = 3/8*": [109, 125, 128, 204, 212, 241, 263, 278, 307, 460, 502, 575, 596, 630, 632], "ζ = 1/2": [109, 132, 134, 225, 229, 248, 252, 270, 289, 471, 504, 579, 592, 638, 639]}, "(0, 0, ζ)": {"ζ = 0": [0, 0, 0, 136, 136, 178, 246, 341, 341, 503, 528, 569, 569, 608, 608], "ζ = 1/4*": [30, 30, 43, 135, 135, 176, 247, 341, 341, 494, 530, 571, 571, 607, 607], "ζ = 1/2": [58, 58, 84, 130, 130, 170, 249, 339, 339, 480, 530, 576, 576, 603, 603], "ζ = 3/4*": [80, 80, 116, 122, 122, 161, 249, 338, 338, 476, 527, 582, 582, 598, 598], "ζ = 1": [91, 91, 117, 117, 133, 153, 249, 338, 338, 478, 524, 588, 588, 592, 592]}}, "density_of_states": {"bin_width_cm-1": 40, "percent_of_modes": [0, 2, 13, 7, 8, 8, 9, 8, 5, 0, 0, 6, 6, 0, 14, 13]}, "mean_frequency_cm-1": 344, "mean_frequency_by_element_cm-1": {"Tb": 112, "Co": 273, "B": 530}, "debye_temperature_of_the_mean_frequency_K": 659, "widest_gap_cm-1": 95, "branch_groups": [{"branches": 9, "range_cm-1": [0, 342], "kinetic_energy_percent": {"Co": 59, "Tb": 33}}, {"branches": 2, "range_cm-1": [437, 530], "kinetic_energy_percent": {"B": 79, "Co": 21}}, {"branches": 4, "range_cm-1": [569, 640], "kinetic_energy_percent": {"B": 94}}], "zero_point_energy_meV_per_atom": 63.9, "vibrational_free_energy_meV_per_atom": {"50 K": 64, "100 K": 62, "200 K": 52, "298 K": 35, "600 K": -54, "1000 K": -229}, "vibrational_entropy_J_per_K_mol_atoms": {"50 K": 1.3, "100 K": 5.2, "200 K": 13.4, "298 K": 20.4, "600 K": 35.5, "1000 K": 47.7}, "isochoric_heat_capacity_J_per_K_mol_atoms": {"50 K": 3.2, "100 K": 8.4, "200 K": 15.5, "298 K": 19.3, "600 K": 23.2, "1000 K": 24.3}, "isochoric_specific_heat_at_298_K_J_per_g_K": 0.324, "mean_on_site_force_constant_N_per_m": {"Tb": 126, "Co": 299, "B": 188}, "rms_displacement_along_one_axis_at_298_K_Å": {"Tb": 0.066, "Co": 0.055, "B": 0.072}, "rms_displacement_along_one_axis_at_0_K_Å": {"Tb": 0.032, "Co": 0.035, "B": 0.058}, "rms_displacement_by_axis_at_298_K_Å": {"Tb": {"c": 0.065, "perpendicular to c": 0.067}, "Co": {"c": 0.064, "perpendicular to c": 0.05}, "B": {"c": 0.085, "perpendicular to c": 0.065}}}, "ground_state": {"method": "r²SCAN", "program": "our DFT code", "energy_above_hull_meV_per_atom": 0, "magnetic_order_without_4f_moments": "none"}, "notes_on_the_results": {"notes": ["The zone's boundary is listed only where a wave doubles the cell. The softest mode there has 99% of its kinetic energy on Tb, and moves the atoms mostly perpendicular to c. Tb moves furthest.", "The remaining notes are on the crystal's structure and ground state.", "Learned potentials relaxed some other structures of this formula and put them higher, and DFT didn't calculate them, so one may still be lower."]}, "run_times": {"this_property": ["Our DFT code, r²SCAN single point (5 atoms, 2,048 k-points): 21 s on 4 vCPUs (Intel Xeon).", "Our DFT code, r²SCAN single point, 53 runs: from 14 s (5 atoms, 2,048 k-points) to 3.8 min (20 atoms, 512 k-points) on 16 vCPUs, summing to 71 min.", "phonopy, phonon spectrum and thermal properties from given force constants (5 atoms): 2 s on 4 vCPUs (AMD EPYC).", "phonopy, phonon density of states from given force constants (5 atoms): 2 s on 4 vCPUs (AMD EPYC).", "phonopy, phonon dispersion from given force constants (5 atoms): 1 s on 4 vCPUs (AMD EPYC).", "Together these used 19 vCPU-hours."]}}